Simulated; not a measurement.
{"fragment": "Al(CH3)2", "formula": "AlC2H6", "covered_by": "Me-amd*, 5 in the cell, or 3.0 a nm²", "abbreviations": {"Me-amd": "N,N'-dimethylacetamidinate, C4H9N2"}, "face": "NiAl(110)", "about": "Part of a network of reactions for the thermal atomic layer deposition of NiAl on itself. The slab was cut from the crystal at rev-vdW-DF2's lattice (a = 2.881 Å), and is 6.2 Å thick, with its lowest 50% of atoms held and Al and Ni outermost. In rev-vdW-DF2 it had the lowest surface energy of 8 endings of 5 low-index faces that aren't polar, each in its smallest cell, at chemical potentials midway between those of the film's equilibria with its two neighbouring solids. In rev-vdW-DF2's tests of this slab with Cl, CO and an adatom, a finer k-mesh than the energies' moved an energy of adsorption by up to 0.02 eV (1.2%), a wider cell (where the site was the same) by 0.01 eV (1.1%), and more held layers by 0.04 eV (2.9%), where the percentages are of those energies' mean size.", "method": "Plane-wave PAW DFT in our DFT code. rev-vdW-DF2 made the structures and vibrations, from starts that learned potentials proposed, and r²SCAN+rVV10, optB88-vdW and RPBE are single points on those structures. optB88-vdW is close kin to rev-vdW-DF2, so their agreement shows little. RPBE has no dispersion, so it binds large fragments too weakly, to the slab and to each other. A star marks what is adsorbed. Energies are electronic, with no zero-point energy unless they say so. PET-MAD ran with D3 dispersion. The slab is Al56Ni56, with its lowest 56 atoms held, in a cell of 1.64 nm² by 25 Å, with a dipole correction. Its k-mesh is 2×2 shifted for structures and 3×3 for energies, which are extrapolated from a Gaussian smearing of 0.2 eV. Each energy had a search for lower electronic states. rev-vdW-DF2's also tested for a magnet, and the other methods have spin only where it found one. In a bond or a structure the slab's atoms are marked (s) and the layer's (l), and z is from the slab's highest atom under the layer alone. Atoms count as bonded within 1.22 times the sum of their covalent radii plus 0.1 Å, and hollows of different stacking aren't told apart. Wavenumbers are with the slab held still, so by the reduced mass the stretch of a bond to one of its atoms is too low, by up to about half where that atom is much the lighter. The layer is held still too, so the stretch of a heavy atom's bond to one of its light atoms can be several times too low. The layer's copies are spectators, and whatever the equation names is added to them. Every structure has that same count, which stay whole on the slab but are arranged anew, and its energy is taken against the layer alone, as its own search arranged it, which needn't be the lowest way. What is added can squeeze the spectators into the rest of a small cell, which can cost more than on a wide face at this coverage. Only a metal atom that is added, bare or in a complex, may bond to spectators, and not if one of its ligands is their like. Any other bond to one counts as another species, and so as another step. Whether such a layer would form, or last at a process's temperature, isn't tested here.", "the_layer_alone_in_rev-vdW-DF2": {"copies_by_their_bonds": {"N to 1 Al (×2)": 3, "N to 1 Al; N to 1 Ni": 2}}, "known_errors": ["Against 9 binding energies of H, O and small molecules on Ru, Rh and Ir, derived from measurements, the mean absolute error was 0.33 eV (29% of the mean size) in rev-vdW-DF2, 0.49 (43%) in r²SCAN+rVV10, 0.33 (29%) in optB88-vdW and 0.29 (25%) in RPBE. In rev-vdW-DF2, all of them were too strong. RPBE's error is mostly that of NH₃ and two alkanes, which it binds too weakly or not at all. In rev-vdW-DF2, 7 differences between them of over 0.2 eV (0.61 on average) were 25% off, and 100% had the right sign. So rev-vdW-DF2 missed our pass mark (0.2 eV and 25%, with differences under 50% off and 85% right in sign). Trends between faces are barely tested. No measured case had a halogen, a precursor or a large ligand, or was on Mo or a compound.", "In all 26 whole reactions that were checked against tabulated enthalpies (of metal halides, carbonyls and RuO₄), all four methods put the way from the gaseous precursor to the film too far uphill, by a mean 1.6 to 1.9 eV a molecule (47% to 57% of the mean size). Their spread doesn't show this error, and how it's shared among the steps is unknown.", "That check is of clean faces. Among spectators only two values were checked, water's binding among O on Ru and CO's barrier to burning among O on Rh (with 0.44 of a layer, against the measured 0.5), and the mean absolute error was 0.18 eV (20% of the mean size) in rev-vdW-DF2, 0.33 (37%) in r²SCAN+rVV10, 0.18 (21%) in optB88-vdW and 0.27 (30%) in RPBE. These are too few for a pass.", "A lower arrangement may exist. A fragment that is no step's reactant has seldom had such a start.", "Of 161 random states and tops on covered faces, a search twice as long from another seed found one lower by over 0.1 eV for 29 (18%), by 1.12 eV at most, and only a higher one for 25. It found one for 1 of the 2 that had none.", "In 14 random cases with no spin in the narrower cells, VASP's r²SCAN+rVV10 gave the saddles' heights over their two ends within 0.008 eV of this program's on average (1.0% of their mean size), and 0.04 eV at worst."], "search": "The learned potential PET-MAD relaxed 70 starts, and then 32 changes to the lowest. Another learned potential relaxed the lowest again. DFT relaxed 4 of the proposed structures.", "reaction": "Al(solid) + 2 CH4(g) → Al(CH3)2* + H2(g)", "its_energy_eV": {"covered": {"rev-vdW-DF2": 0.64, "r²SCAN+rVV10": 0.49, "optB88-vdW": 0.44, "RPBE": 2.72, "range": "2.28 eV, 213% of their mean size (0.20 eV without RPBE)", "signs": "agree"}, "clean": {"rev-vdW-DF2": 0.21, "r²SCAN+rVV10": 0.18, "optB88-vdW": 0.07, "RPBE": 0.82}}, "rise_from_the_clean_face_eV": {"rev-vdW-DF2": 0.43, "r²SCAN+rVV10": 0.31, "optB88-vdW": 0.37, "RPBE": 1.9, "range": "1.59 eV, 211% of their mean size (0.12 eV without RPBE)", "signs": "agree"}, "in_rev-vdW-DF2": {"bonded": "Al to 1 Al and 1 Ni; Al to a spectator's N", "bonded_on_the_clean_face": "Al to 2 Al and 2 Ni", "bonds_to_the_slab_Å": {"Al1–Ni(s)": [2.42], "Al1–Al(s)": [2.92]}, "own_bonds_Å": {"Al1–C2": 2.02, "C2–H3": 1.1, "C2–H4": 1.1, "C2–H5": 1.11, "Al1–C6": 2.01, "C6–H7": 1.1, "C6–H8": 1.1, "C6–H9": 1.1}, "bader_charge_e": 0.58, "bader_charges_e": {"Al1": 2.11, "C2": -0.67, "H3": -0.03, "H4": -0.03, "H5": -0.05, "C6": -0.65, "H7": -0.04, "H8": -0.02, "H9": -0.04}, "work_function_eV": {"the_layer_alone": 2.57, "with_it": 2.68}, "wavenumbers_cm-1": "112 130 167 177 187 218 258 277 292 531 567 595 625 655 694 1141 1152 1393 1403 1404 1421 2890 2923 2965 2994 3004 3033", "to_the_nearest_spectators_Å": ["Al1–N(l) 2.20", "H8–H(l) 2.01", "H3–H(l) 2.56"], "structure_Å": "Al1 0.00 0.00 1.87; C2 0.39 1.80 2.71; H3 -0.41 2.52 2.44; H4 1.32 2.27 2.36; H5 0.41 1.74 3.82; C6 -1.01 -1.04 3.25; H7 -0.45 -1.86 3.72; H8 -1.91 -1.48 2.80; H9 -1.34 -0.36 4.07; Al(s) 1.72 -1.23 -0.14; Ni(s) -0.61 -0.31 -0.46; N(l) 1.90 -1.11 1.91; H(l) -2.10 -3.46 3.09; H(l) -1.54 4.67 3.23"}, "notes": ["Some of the clean face's values are from a cell of another width."], "run_times": ["a search for a fragment's layers with the learned potential PET-MAD (232 atoms): 5,653 s on 16 vCPUs (AMD EPYC).", "anneals by molecular dynamics, and relaxations with a learned potential, and not DFT (187 atoms): 115 s on one shared H100.", "relaxations with a learned potential, and not DFT, 2 runs (187 to 196 atoms): 2 to 3 s each on one shared H100.", "rev-vdW-DF2 relaxation of a slab in our DFT code, 8 runs (187 to 196 atoms): 414 to 1,707 s each on 16 vCPUs (AMD EPYC, Intel Xeon).", "rev-vdW-DF2 single point on a slab in our DFT code, with a search for lower electronic states, 4 runs (187 to 196 atoms): 85 to 1,124 s each on 16 vCPUs (AMD EPYC, Intel Xeon).", "a search for a fragment's poses with the learned potential PET-MAD (121 atoms): 874 s on 16 vCPUs (Intel Xeon).", "a search for a fragment's poses among spectators with the learned potential PET-MAD (196 atoms): 1,928 s on 16 vCPUs (Intel Xeon).", "r²SCAN+rVV10 single point on a slab in our DFT code, with a search for lower electronic states, 2 runs (187 to 196 atoms): 417 to 485 s each on 16 vCPUs (AMD EPYC, Intel Xeon).", "optB88-vdW single point on a slab in our DFT code, with a search for lower electronic states, 2 runs (187 to 196 atoms): 108 to 119 s each on 16 vCPUs (AMD EPYC).", "RPBE single point on a slab in our DFT code, with a search for lower electronic states, 2 runs (187 to 196 atoms): 87 to 101 s each on 16 vCPUs (AMD EPYC).", "rev-vdW-DF2 force constants of an adsorbate by finite differences in our DFT code, 2 runs (196 atoms): 935 to 1,360 s each on 16 vCPUs (AMD EPYC, Intel Xeon)."]}